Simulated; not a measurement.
{"formula": "C8H12BClN4Se2Zn", "space_group": "P-1", "property": "band gap", "method": {"name": "HSE06, without phonons or spin–orbit coupling, but for the values that name the coupling", "program": "dft", "known_error": "In our tests on crystals of molecules or rare-gas atoms, HSE06's gap was 2 to 4.6 eV narrower than our G₀W₀'s and 3.8 narrower than one measured band gap, though 0.3 above one edge of absorption."}, "notes": ["Coordinates of k are in the reciprocal axes of the conventional cell."], "structure": {"cell": {"a": 7.394, "b": 8.295, "c": 11.631, "alpha": 71.59, "beta": 78.37, "gamma": 71.43}, "sites": [["Zn", "2i", 0.0967, 0.0759, 0.3295], ["B", "2i", 0.4837, 0.0779, 0.7467], ["C", "2i", 0.2182, 0.717, -0.0078], ["C", "2i", 0.3009, 0.3622, 0.6016], ["C", "2i", 0.3013, 0.4385, 0.4798], ["C", "2i", 0.3241, 0.8177, 0.1416], ["C", "2i", 0.3692, 0.2162, 0.9284], ["C", "2i", 0.4483, 0.7985, 0.4891], ["C", "2i", 0.448, 0.2709, 0.9999], ["C", "2i", 0.4879, 0.6323, 0.7059], ["N", "2i", 0.3606, 0.751, 0.0445], ["N", "2i", 0.4573, 0.2153, 0.6206], ["N", "2i", 0.4585, 0.3367, 0.4244], ["N", "2i", 0.4889, 0.8383, 0.1594], ["H", "2i", 0.1401, 0.6338, 0.0628], ["H", "2i", 0.1186, 0.8413, 0.9497], ["H", "2i", 0.2005, 0.4002, 0.6759], ["H", "2i", 0.2061, 0.5543, 0.4272], ["H", "2i", 0.2247, 0.2098, 0.9326], ["H", "2i", 0.2915, 0.6481, -0.0766], ["H", "2i", 0.3418, 0.0262, 0.7833], ["H", "2i", 0.449, 0.7575, 0.7291], ["H", "2i", 0.3858, 0.3186, 0.0791], ["H", "2i", 0.3774, 0.0461, 0.2627], ["H", "2i", 0.3877, 0.4571, 0.249], ["H", "2i", 0.3661, 0.5758, 0.7341], ["Se", "2i", 0.0813, 0.8628, 0.2305], ["Se", "2i", 0.2335, 0.9791, 0.5226], ["Cl", "2i", 0.0362, 0.3592, 0.2234]], "relaxed_in": "r²SCAN+rVV10", "starting_structure": "a measured one from the Crystallography Open Database"}, "values": {"band_gap_eV": 4.26, "gap_type": "indirect", "valence_top_at": "zone-boundary point k = (0.5, 0, 0)", "conduction_bottom_at": "Γ", "least_direct_gap_eV": 4.39, "least_direct_gap_at": "Γ", "band_gap_with_spin_orbit_eV": 4.26}, "ground_state": {"method": "r²SCAN+rVV10", "program": "dft", "energy_above_hull_meV_per_atom": 253, "band_gap_eV": 3.54, "magnetic_order": "none"}, "notes_on_the_results": {"notes": ["Spin–orbit coupling doesn't change the gap in r²SCAN on this structure, and so is taken not to change HSE06's.", "The remaining notes are on the crystal's structure and ground state.", "Its volume ends 6% smaller than in the measured structure from which it began. The calculation leaves out thermal and zero-point expansion."]}, "run_times": {"this_property": ["HSE06 single point with band energies (58 atoms, 12 k-points, bands at 6 k-points): 20 s on 32 vCPUs (AMD EPYC).", "r²SCAN single point, 2 runs (58 atoms): 18 s (18 k-points) and 29 s (60 k-points) on 16 vCPUs (Intel Xeon).", "r²SCAN single point with band energies, 2 runs (58 atoms, 18 k-points): 21 s (bands at 29 k-points) and 48 s (bands at 95 k-points) on 16 vCPUs (Intel Xeon).", "r²SCAN+SOC single point with band energies (58 atoms, 18 k-points, with a search for the band edges over many further k-points): 44 s on 16 vCPUs (Intel Xeon).", "Together these used 53 vCPU-minutes.", "Of these, the runs added for a study of the band edges with spin–orbit coupling (methods run: r²SCAN, r²SCAN+SOC) used 43 vCPU-minutes.", "A calculation may also rest on runs that weren't added for it."]}}